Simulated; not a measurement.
{"formula": "C17H13N3O6", "space_group": "P-1", "property": "relaxed structure and formation energy", "method": {"name": "r²SCAN+rVV10", "program": "dft", "known_error": "On molecular and organic crystals with hydrogen in our tests, none with a Hubbard U, it put 14 formation energies 0.1 eV per atom below their measured enthalpies, and made volumes 5% too small, on average. Its competing phases and elements may have used any of our builds. Put on one zero, their energies agreed within 0.13 meV per atom in nine of ten, but about one magnetic run in fifty ended in another state."}, "notes": ["The hull is built from a list of measured and predicted phases of these elements, in the same method. Most of those were relaxed by a learned potential and then loosely by DFT, which in a few left the potential's cell as it was.", "The formation energy leaves out zero-point energy, which matters with so much hydrogen.", "The cohesive energy is relative to free atoms, and not to free molecules.", "An organic compound can lie far above the hull and still keep, since its bonds change only over high barriers.", "The groups are judged by their atoms' distances, and leave out bonds to metals.", "A label such as C1 counts that element's sites, in the structure's order.", "The formation energy is relative to graphite, H₂ molecules, O₂ molecules and N₂ molecules.", "Our list of phases has no other structure of this formula, so none was compared."], "caution": "Some of these results are doubtful; see the notes after them.", "values": {"formation_energy_eV_per_atom": -0.065, "energy_above_hull_meV_per_atom": 472, "cohesive_energy_eV_per_atom": 5.01, "band_gap_eV": 1.87, "gap_is_direct": false, "least_direct_gap_eV": 1.89, "density_g_per_cm3": 1.56, "volume_Å3_per_atom": 9.69, "magnetic_order": "none", "covalent_groups_of_non_metals_per_formula_unit": {"C7H5N3O6": 1, "C10H8": 1}, "dimensions_of_bonding": 0, "is_polar": false, "nearest_neighbours_Å": {"C–H": 1.08, "O–N": 1.22, "C–C": 1.37}, "neighbours": {"C1": "3 H at 1.09 Å and 1 C at 1.49 Å", "C2, C4, C7, C8, C9, C11, C13, C14, C15 and C17": "1 H at 1.08 to 1.09 Å and 2 C at 1.37 to 1.41 Å (C–C–C 117 to 121°)", "C3, C6 and C16": "3 C at 1.40 to 1.49 Å", "C5, C10 and C12": "2 C at 1.38 to 1.41 Å and 1 N at 1.46 to 1.47 Å", "H1, H2, H3, H4, H5, H6, H7, H8, H9, H10, H11, H12 and H13": "1 C at 1.08 to 1.09 Å", "O1, O2, O3, O4, O5 and O6": "1 N at 1.22 to 1.23 Å", "N1, N2 and N3": "2 O at 1.22 to 1.23 Å (124 to 125° apart) and 1 C at 1.46 to 1.47 Å"}, "lowest_mixture_of_other_formulas": [{"formula": "(NH4)4(CO3)(HCO3)2·H2O", "space_group": "Fmm2", "share_of_atoms": 0.474, "formation_energy_eV_per_atom": -0.915, "structure_is_from": "the Materials Project"}, {"formula": "C", "share_of_atoms": 0.385}, {"formula": "NH4CH2O2N", "space_group": "Ibam", "share_of_atoms": 0.141, "formation_energy_eV_per_atom": -0.731, "structure_is_from": "the Materials Project"}], "energy_above_that_mixture_meV_per_atom": 472}, "structure": {"cell": {"a": 8.558, "b": 9.644, "c": 9.979, "alpha": 93.44, "beta": 111.66, "gamma": 96.66}, "sites": [["C", "2i", 0.0144, 0.2759, 0.0944], ["C", "2i", 0.0353, 0.3616, 0.6268], ["C", "2i", 0.0585, 0.4516, 0.5267], ["C", "2i", 0.0964, 0.6321, 0.3265], ["C", "2i", 0.1024, 0.8256, 0.7274], ["C", "2i", 0.1135, 0.7378, 0.8362], ["C", "2i", 0.193, 0.4481, 0.4771], ["C", "2i", 0.2113, 0.536, 0.3788], ["C", "2i", 0.2106, 0.8371, 0.653], ["C", "2i", 0.2466, 0.6573, 0.8641], ["C", "2i", 0.3408, 0.0067, 0.0864], ["C", "2i", 0.3427, 0.7586, 0.6924], ["C", "2i", 0.3612, 0.666, 0.7957], ["C", "2i", 0.3755, 0.125, 0.8835], ["C", "2i", 0.3956, 0.9188, 0.1923], ["C", "2i", 0.4275, 0.0336, 0.9923], ["C", "2i", 0.4613, 0.1475, 0.7925], ["H", "2i", 0.0367, 0.3827, 0.0691], ["H", "2i", 0.0314, 0.7942, 1.0068], ["H", "2i", 0.1133, 0.7017, 0.2501], ["H", "2i", 0.1351, 0.2493, 0.1658], ["H", "2i", 0.1234, 0.2873, 0.6657], ["H", "2i", 0.1952, 0.907, 0.5697], ["H", "2i", 0.2298, 0.0567, 0.0735], ["H", "2i", 0.2808, 0.3733, 0.5159], ["H", "2i", 0.2666, 0.1769, 0.8739], ["H", "2i", 0.3136, 0.5311, 0.3402], ["H", "2i", 0.3299, 0.9013, 0.2654], ["H", "2i", 0.4199, 0.2161, 0.7079], ["H", "2i", 0.4636, 0.6036, 0.8245], ["O", "2i", 0.0479, 0.0123, 0.216], ["O", "2i", 0.1121, 0.0833, 0.4431], ["O", "2i", 0.2421, 0.5865, 0.0796], ["O", "2i", 0.3248, 0.4485, 0.9479], ["O", "2i", 0.4146, 0.2923, 0.336], ["O", "2i", 0.437, 0.8461, 0.5218], ["N", "2i", 0.0305, 0.084, 0.3136], ["N", "2i", 0.2722, 0.5566, 0.9715], ["N", "2i", 0.4638, 0.7721, 0.6205]], "relaxed_in": "r²SCAN+rVV10", "before_relaxation": {"source": "a measured one from the Crystallography Open Database", "space_group": "P-1", "cell": {"a": 8.656, "b": 9.801, "c": 10.097, "alpha": 92.33, "beta": 111.37, "gamma": 96.6}, "sites": [["C", "2i", 0.0119, 0.277, 0.0973], ["C", "2i", 0.0348, 0.3628, 0.6267], ["C", "2i", 0.0577, 0.4522, 0.5266], ["C", "2i", 0.0957, 0.6318, 0.3275], ["C", "2i", 0.1073, 0.8256, 0.7272], ["C", "2i", 0.1162, 0.7365, 0.8337], ["C", "2i", 0.1909, 0.4488, 0.4765], ["C", "2i", 0.2097, 0.5362, 0.3797], ["C", "2i", 0.2151, 0.838, 0.6541], ["C", "2i", 0.2478, 0.6578, 0.8617], ["C", "2i", 0.3431, 0.0091, 0.0863], ["C", "2i", 0.3429, 0.7582, 0.6921], ["C", "2i", 0.3618, 0.667, 0.795], ["C", "2i", 0.3813, 0.126, 0.8837], ["C", "2i", 0.3944, 0.9217, 0.191], ["C", "2i", 0.4295, 0.0344, 0.9921], ["C", "2i", 0.466, 0.1462, 0.7935], ["H", "2i", 0.0286, 0.3613, 0.0738], ["H", "2i", 0.0286, 0.7828, 0.9934], ["H", "2i", 0.1051, 0.7025, 0.2551], ["H", "2i", 0.1115, 0.2475, 0.1582], ["H", "2i", 0.1106, 0.2982, 0.6625], ["H", "2i", 0.2016, 0.8987, 0.581], ["H", "2i", 0.2481, 0.0537, 0.0764], ["H", "2i", 0.268, 0.3849, 0.5107], ["H", "2i", 0.2888, 0.174, 0.8734], ["H", "2i", 0.3006, 0.5322, 0.3457], ["H", "2i", 0.3316, 0.9071, 0.2545], ["H", "2i", 0.4263, 0.2142, 0.7206], ["H", "2i", 0.4502, 0.6122, 0.8193], ["O", "2i", 0.0383, 0.0112, 0.2175], ["O", "2i", 0.1102, 0.0864, 0.441], ["O", "2i", 0.2458, 0.5871, 0.0782], ["O", "2i", 0.3225, 0.4497, 0.9468], ["O", "2i", 0.4171, 0.2938, 0.3373], ["O", "2i", 0.4379, 0.8456, 0.5221], ["N", "2i", 0.0248, 0.0842, 0.3136], ["N", "2i", 0.2732, 0.5575, 0.9702], ["N", "2i", 0.4636, 0.7713, 0.62]]}}, "measured": ["Measured at 95 K: a = 8.656 Å, b = 9.801 Å, c = 10.097 Å, α = 92.33°, β = 111.37° and γ = 96.60° (Landenberger and Matzger, Crystal Growth & Design, 2010; COD 4502155). The relaxed volume is 4.3% smaller. In the measured cell, the relaxed fractional coordinates put every atom but H within 0.09 Å of its measured place, and every H within 0.23 Å. A measured place of H is often rough, above all where it was found with X-rays, which hardly see H and put it too near the atom that it is bonded to."], "notes_on_the_results": {"notes": ["DFT reaches this structure both by itself and after a learned potential has taken the relaxation's first steps. No distortion of lower symmetry was looked for, except any that an order of spins or orbitals brings, so the crystal may be unstable against one.", "The strongest bonds, judged by their lengths, form separate C₇H₅O₆N₃ and C₁₀H₈ groups, and the shortest contact between those is H–O at 2.21 Å. That joins two of one kind of part, and not parts of different kinds. Between atoms other than H it is O–O at 2.82 Å.", "No moments survive from a start with parallel spins.", "The band gap is indirect, from Γ to the zone-boundary point k = (0.5, 0, −0.5). The least direct gap lies at the zone-boundary point k = (0.5, 0, −0.5). Here k is in the reciprocal axes of the conventional cell.", "In our tests on crystals of molecules, so narrow a gap in r²SCAN+rVV10 was typically 25 to 40% narrower than HSE06's, which may itself be too narrow."]}, "run_times": {"relaxation_and_ground_state": ["The learned potential PET-MAD, first guess at the structure, which DFT may not use (78 atoms): 75 s on 4 vCPUs (AMD EPYC).", "r²SCAN+rVV10 single point, 2 runs (78 atoms, 12 k-points, spin-polarised): 18 to 25 s each on 16 vCPUs (Intel Xeon).", "r²SCAN+rVV10 relaxation, 4 runs (78 atoms): from 27 s (64 k-points, 2 steps) to 76 s (12 k-points, 13 steps) on 16 vCPUs (Intel Xeon), summing to 3.0 min.", "r²SCAN+rVV10 single point with band energies, 2 runs (78 atoms, 18 k-points): 27 s (bands at 30 k-points) and 44 s (bands at 68 k-points) on 16 vCPUs (Intel Xeon).", "Together these used 83 vCPU-minutes."]}}